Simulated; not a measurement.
{"material": "amorphous SiO₂/largely crystalline HfO₂ with an oxide layer of 75% P and 25% Y", "family": "dipole layers between amorphous silica and largely crystalline hafnia", "design": {"dopant": "P", "codopant": "Y", "share": 25}, "added_cations_1e14_per_cm2": {"P": 5.44, "Y": 1.81}, "method": "Learned potentials made this structure. NEP89 quenched the two films, and PET-MAD relaxed them, and then, with every mass set to 25 u, melted the middle of the stack at 5000 K, held it at 3200 K for 4.5 ps, cooled it to 1400 K in 9 ps and then to 100 K, and relaxed it. r²SCAN at 500 eV (PAW, Γ point, dipole correction) then relaxed it for up to 12 steps, towards 0.12 eV/Å. Atoms tagged 0 stayed where the potentials put them, and those tagged 2 moved as one body. The undoped stacks' and crystalline oxides' values were calculated beforehand in the DFT code, with the same PAW files. A threshold shift is the vacuum step of a blank, which is the same stack with a layer of HfO₂, less this stack's. Each film's order is measured by the strongest Bragg peak of its outermost 12 cations, which is 1 in a perfect crystal. With only that many atoms, even a glass has a sizeable peak by chance. They are mostly atoms that are held during the melt, so either film can be less ordered nearer the layer. A cell counts only if a chain of bonds to oxygen joins the silica to the hafnia. By our own rule, a bond is within 1.25 times the sum of two covalent radii, or 3.1 Å for Ag, Cd, Hg, Tl, Pb, Bi and Po. This test wasn't applied to the blank's cells, or to those of the check against measurements. In trials with P alone, no chain of bonds joined the silica to the hafnia in 3 of 16 cells. The shift of such a cell is that of two separate faces with the oxide between them, and not of a bonded gate stack.", "check_against_measurements": "This method missed its check: for six elements, differences between mean shifts were 0.32 V off, where 0.25 was allowed and predicting no change gives 0.44. That supports a large change's direction, and not its size. The other quantities are unchecked. No measured shift was compared for P. Measured with Y alone, in other stacks: −0.14 V for 0.1 nm of its oxide, and −0.22 V for 0.7 nm (Zheng et al., IEEE Transactions on Electron Devices, 2022).", "limits": "There is no silicon channel, gate metal or fixed charge, and the layer was put at the interface by hand. The potentials have no explicit long-range electrostatics. PET-MAD's energies favour large dipoles more than r²SCAN's do, so it probably exaggerates differences between layers. The slab's free faces can set its gap. The melt's height is fixed by an assumed volume for each oxide, which the added thickness mostly repeats.", "zero_of_the_shifts": "The blank only adds HfO₂ to HfO₂, which should shift nothing, yet its vacuum step lies 0.26 ± 0.05 V from that of the stack with no layer, for an unknown cause. So the zero of these shifts is unsure by about that much, and those from the blank were mostly more negative than the measured ones.", "threshold_shift_of_all_cells_V": {"mean": -0.42, "standard_error": 0.111, "cells": 114, "mean_from_the_stack_with_no_layer": -0.139}, "r2SCAN": {"vacuum_step_hafnia_less_silica_eV": -0.349, "slab_gap_eV": 4.308, "highest_filled_state_shares": {"O": 0.94, "Si": 0.0, "Hf": 0.06, "Y": 0.0, "P": 0.0}, "lowest_empty_state_shares": {"O": 0.38, "Si": 0.0, "Hf": 0.61, "Y": 0.01, "P": 0.0}, "threshold_shift_V": -0.796, "largest_force_left_eV_per_angstrom": 0.093, "dopants": {"P": {"effective_coordination_number": 3.93, "oxygen_bond_angstrom": 1.537, "share_of_its_oxygens_on_Si": 0.17, "share_of_its_oxygens_on_Hf": 0.58}, "Y": {"effective_coordination_number": 5.41, "oxygen_bond_angstrom": 2.258, "share_of_its_oxygens_on_Si": 0.0, "share_of_its_oxygens_on_Hf": 0.5}}, "strongest_Bragg_peak_of_the_outermost": {"Hf": 1.0, "Si": 0.61}, "fewest_bonds_to_cut_to_part_the_films": 3, "Si_O_Si_bridges": 46, "oxygens_on_one_Si": 4, "O_O_bonds": 0}, "structure_from_the_learned_potentials": {"cell_angstrom": [10.5, 10.5, 30.0], "elements": "O O O O O O O O O Si O O Si Si O Si Si Si O O O O O O O Si O O O O O Si O O O O O O O O O O Si Si Si O Si O O O Si O O O Si Si O O Si Si Si O Si O Si Si O O Si O Si Si O Hf O O Hf Hf Hf O O Hf Hf O O O O Hf O O O O Hf Hf Hf Hf Hf O O O O Hf Hf O O O Hf O Hf O O O Hf Hf O O Hf O O Hf O Hf O O O Hf Hf O O O O O O Hf O O O O O O O O O O Y O P O O O O O P O P O O O O O Y P O O O P O O P O", "tags": "01101110110101000101001000100111001000011100110111111101000100000100111121112212122111121122111111222112222212221121222222121221111122122212111111111111111111111111111111", "positions_angstrom": [[2.528, 2.356, 7.811], [2.731, 7.996, 11.104], [9.778, 0.722, 10.557], [9.384, 2.866, 5.539], [2.772, 2.755, 12.309], [0.712, 4.34, 11.984], [9.402, 10.364, 13.02], [5.701, 1.542, 8.197], [4.191, 1.997, 10.266], [1.598, 7.781, 9.976], [9.777, 0.232, 5.808], [0.679, 6.632, 10.639], [1.121, 2.605, 8.585], [9.706, 1.17, 12.136], [4.651, 5.591, 5.269], [5.046, 5.304, 8.423], [5.757, 1.38, 6.584], [9.883, 9.751, 9.846], [10.267, 6.33, 7.624], [8.478, 2.192, 12.34], [6.161, 8.542, 7.926], [0.676, 4.146, 8.429], [4.743, 9.12, 12.323], [8.3, 8.687, 6.257], [2.06, 7.514, 8.409], [2.782, 2.344, 6.193], [2.785, 0.198, 11.43], [6.246, 7.569, 5.483], [6.214, 5.723, 7.391], [9.143, 8.768, 10.95], [0.899, 9.233, 9.86], [10.267, 5.464, 11.289], [2.756, 3.814, 5.505], [6.211, 10.37, 6.109], [6.797, 2.323, 10.415], [10.495, 1.789, 7.744], [9.468, 9.701, 8.263], [2.093, 6.323, 6.1], [4.251, 1.66, 5.971], [4.325, 9.334, 9.673], [1.51, 2.15, 10.088], [6.501, 8.364, 10.536], [6.706, 8.83, 6.429], [8.045, 3.649, 6.125], [3.621, 9.34, 11.158], [6.632, 1.455, 15.171], [3.29, 5.213, 6.087], [7.416, 8.532, 12.943], [0.455, 1.883, 12.826], [4.852, 6.672, 9.305], [2.805, 1.768, 11.013], [5.454, 4.056, 9.294], [6.701, 0.237, 11.874], [8.678, 6.459, 15.05], [1.117, 7.121, 7.138], [6.976, 1.815, 11.908], [1.428, 1.684, 5.544], [7.371, 4.934, 5.297], [9.78, 4.975, 8.39], [1.358, 3.214, 12.957], [6.162, 5.963, 5.786], [6.855, 2.518, 6.148], [9.676, 9.382, 6.692], [8.59, 4.231, 7.565], [10.389, 1.69, 6.112], [5.449, 8.192, 9.313], [3.717, 4.89, 7.618], [0.492, 8.458, 6.447], [6.313, 9.167, 11.934], [9.355, 5.052, 9.986], [5.501, 2.468, 9.488], [8.962, 8.888, 12.576], [3.484, 9.118, 24.731], [10.368, 4.58, 18.864], [0.936, 6.206, 18.517], [7.14, 5.689, 21.075], [1.734, 2.717, 24.301], [1.735, 7.966, 24.299], [1.823, 6.397, 20.252], [6.986, 6.677, 24.667], [3.594, 2.743, 20.842], [3.484, 5.302, 23.2], [5.235, 7.965, 24.299], [1.654, 0.983, 19.153], [10.086, 1.16, 16.23], [10.016, 2.766, 20.084], [8.19, 8.665, 19.792], [10.488, 0.053, 23.2], [2.603, 8.35, 20.0], [6.995, 2.712, 20.003], [10.482, 3.868, 24.724], [5.233, 9.433, 22.911], [1.667, 2.374, 20.602], [5.094, 1.548, 20.603], [5.221, 6.044, 20.415], [1.086, 0.529, 17.179], [7.89, 6.834, 16.874], [0.408, 9.435, 18.097], [10.485, 6.678, 24.667], [3.486, 1.428, 24.673], [1.735, 4.182, 22.909], [0.946, 9.475, 19.928], [3.999, 6.385, 16.939], [8.737, 9.436, 22.907], [1.737, 1.455, 22.719], [8.738, 6.707, 22.713], [8.734, 2.715, 24.294], [10.486, 9.12, 24.725], [8.682, 1.336, 20.585], [6.982, 3.866, 24.72], [5.231, 1.454, 22.713], [6.986, 1.426, 24.664], [8.81, 6.869, 20.586], [4.379, 9.305, 19.441], [5.234, 6.704, 22.716], [10.371, 0.27, 21.084], [5.233, 2.716, 24.294], [8.734, 4.185, 22.906], [8.74, 1.457, 22.711], [10.484, 5.301, 23.199], [1.737, 6.704, 22.716], [6.985, 0.05, 23.198], [8.73, 6.195, 18.582], [3.485, 3.869, 24.727], [6.426, 2.59, 17.562], [6.984, 5.302, 23.199], [3.485, 0.051, 23.204], [10.293, 5.428, 20.867], [6.908, 0.439, 21.109], [5.468, 7.928, 20.242], [4.542, 0.861, 18.766], [3.827, 10.484, 21.044], [1.738, 9.43, 22.907], [8.736, 7.968, 24.295], [0.127, 7.862, 20.688], [3.484, 6.677, 24.671], [10.485, 1.427, 24.671], [5.232, 4.183, 22.905], [7.4, 3.743, 14.806], [6.985, 9.118, 24.724], [3.459, 5.536, 21.181], [3.784, 6.22, 18.835], [6.006, 2.598, 12.966], [3.724, 8.585, 17.544], [8.408, 2.363, 16.278], [1.659, 4.11, 19.696], [6.937, 3.52, 18.676], [2.438, 2.291, 16.575], [6.26, 9.601, 18.425], [0.485, 3.841, 16.864], [9.929, 8.005, 13.537], [2.818, 4.786, 16.345], [1.82, 3.654, 16.103], [4.882, 3.199, 15.115], [6.216, 2.822, 14.512], [8.217, 8.746, 17.27], [0.571, 5.93, 14.42], [3.472, 7.715, 15.374], [6.037, 4.711, 18.865], [1.546, 3.492, 14.563], [4.714, 1.511, 16.645], [9.805, 6.495, 13.967], [5.972, 6.52, 16.752], [8.389, 3.752, 18.142], [2.215, 9.889, 15.959], [7.752, 9.487, 18.573], [4.644, 10.028, 15.681], [9.282, 5.901, 12.558], [3.526, 9.084, 16.053], [8.429, 0.386, 18.702]]}, "structure_after_r2SCAN": {"cell_angstrom": [10.5, 10.5, 30.0], "elements": "O O O O O O O O O Si O O Si Si O Si Si Si O O O O O O O Si O O O O O Si O O O O O O O O O O Si Si Si O Si O O O Si O O O Si Si O O Si Si Si O Si O Si Si O O Si O Si Si O Hf O O Hf Hf Hf O O Hf Hf O O O O Hf O O O O Hf Hf Hf Hf Hf O O O O Hf Hf O O O Hf O Hf O O O Hf Hf O O Hf O O Hf O Hf O O O Hf Hf O O O O O O Hf O O O O O O O O O O Y O P O O O O O P O P O O O O O Y P O O O P O O P O", "tags": "01101110110101000101001000100111001000011100110111111101000100000100111121112212122111121122111111222112222212221121222222121221111122122212111111111111111111111111111111", "positions_angstrom": [[2.528, 2.356, 7.811], [2.718, 7.985, 11.104], [9.703, 0.703, 10.498], [9.384, 2.866, 5.539], [2.788, 2.776, 12.22], [0.667, 4.282, 11.818], [9.401, 10.33, 12.974], [5.701, 1.542, 8.197], [4.244, 1.94, 10.257], [1.595, 7.779, 9.97], [9.777, 0.232, 5.808], [0.677, 6.61, 10.581], [1.121, 2.605, 8.585], [9.681, 1.127, 12.079], [4.651, 5.591, 5.269], [5.046, 5.304, 8.423], [5.757, 1.38, 6.584], [9.864, 9.726, 9.838], [10.267, 6.33, 7.624], [8.473, 2.162, 12.342], [6.161, 8.542, 7.926], [0.676, 4.146, 8.429], [4.747, 9.102, 12.298], [8.3, 8.687, 6.257], [2.06, 7.514, 8.409], [2.782, 2.344, 6.193], [2.797, 0.18, 11.423], [6.246, 7.569, 5.483], [6.214, 5.723, 7.391], [9.124, 8.728, 10.918], [0.888, 9.227, 9.868], [10.247, 5.452, 11.208], [2.756, 3.814, 5.505], [6.211, 10.37, 6.109], [6.884, 2.315, 10.319], [10.495, 1.789, 7.744], [9.468, 9.701, 8.263], [2.093, 6.323, 6.1], [4.251, 1.66, 5.971], [4.313, 9.312, 9.661], [1.528, 2.095, 10.055], [6.502, 8.359, 10.522], [6.706, 8.83, 6.429], [8.045, 3.649, 6.125], [3.62, 9.32, 11.151], [6.381, 1.368, 14.844], [3.29, 5.213, 6.087], [7.402, 8.541, 12.927], [0.511, 1.785, 12.625], [4.848, 6.667, 9.301], [2.837, 1.737, 10.974], [5.43, 4.057, 9.306], [6.688, 0.247, 11.803], [8.57, 6.344, 14.822], [1.117, 7.121, 7.138], [6.987, 1.826, 11.827], [1.428, 1.684, 5.544], [7.371, 4.934, 5.297], [9.78, 4.975, 8.39], [1.323, 3.164, 12.779], [6.162, 5.963, 5.786], [6.855, 2.518, 6.148], [9.676, 9.382, 6.692], [8.59, 4.231, 7.565], [10.389, 1.69, 6.112], [5.448, 8.184, 9.31], [3.717, 4.89, 7.618], [0.492, 8.458, 6.447], [6.311, 9.178, 11.914], [9.297, 5.068, 9.941], [5.531, 2.471, 9.48], [8.949, 8.86, 12.544], [3.121, 9.032, 24.237], [9.993, 4.511, 18.458], [0.572, 6.125, 18.071], [6.801, 5.621, 20.598], [1.372, 2.631, 23.807], [1.373, 7.88, 23.804], [1.475, 6.319, 19.794], [6.624, 6.591, 24.173], [3.251, 2.65, 20.337], [3.121, 5.216, 22.706], [4.872, 7.879, 23.805], [1.282, 0.905, 18.707], [9.9, 1.082, 15.77], [9.668, 2.676, 19.633], [7.922, 8.685, 19.268], [10.126, -0.033, 22.706], [2.267, 8.27, 19.518], [6.643, 2.686, 19.651], [10.12, 3.782, 24.23], [4.871, 9.347, 22.417], [1.323, 2.31, 20.152], [4.732, 1.439, 20.109], [4.89, 5.986, 19.962], [0.873, 0.409, 16.716], [7.57, 6.761, 16.482], [0.174, 9.309, 17.592], [10.123, 6.592, 24.173], [3.124, 1.342, 24.179], [1.373, 4.096, 22.415], [0.612, 9.395, 19.454], [3.702, 6.331, 16.499], [8.374, 9.35, 22.413], [1.374, 1.369, 22.225], [8.376, 6.621, 22.219], [8.372, 2.629, 23.8], [10.123, 9.034, 24.231], [8.329, 1.252, 20.119], [6.619, 3.78, 24.226], [4.869, 1.368, 22.219], [6.623, 1.34, 24.17], [8.451, 6.853, 20.137], [4.054, 9.166, 18.975], [4.872, 6.618, 22.222], [9.985, 0.163, 20.596], [4.87, 2.63, 23.8], [8.372, 4.099, 22.412], [8.378, 1.371, 22.217], [10.122, 5.215, 22.705], [1.375, 6.618, 22.222], [6.622, -0.036, 22.704], [8.364, 6.128, 18.174], [3.122, 3.783, 24.233], [6.031, 2.442, 17.271], [6.621, 5.216, 22.705], [3.122, -0.035, 22.71], [9.899, 5.376, 20.421], [6.554, 0.342, 20.599], [5.235, 7.864, 19.765], [4.142, 0.695, 18.298], [3.483, 10.371, 20.568], [1.375, 9.344, 22.413], [8.374, 7.882, 23.801], [-0.215, 7.797, 20.223], [3.122, 6.591, 24.177], [10.123, 1.341, 24.177], [4.87, 4.097, 22.41], [7.209, 3.669, 14.757], [6.623, 9.032, 24.23], [3.12, 5.461, 20.697], [3.495, 6.232, 18.391], [5.956, 2.69, 12.744], [3.438, 8.482, 17.046], [8.113, 2.038, 16.116], [1.293, 4.07, 19.308], [6.567, 3.444, 18.296], [2.214, 2.182, 16.283], [5.941, 9.558, 17.904], [0.235, 3.694, 16.595], [9.918, 7.966, 13.478], [2.582, 4.662, 16.137], [1.586, 3.55, 15.883], [4.662, 3.153, 14.833], [6.035, 2.814, 14.314], [7.91, 8.696, 16.756], [0.529, 5.901, 14.353], [3.214, 7.626, 14.863], [5.666, 4.639, 18.42], [1.345, 3.468, 14.351], [4.422, 1.323, 16.219], [9.776, 6.449, 13.862], [5.665, 6.455, 16.308], [8.016, 3.656, 17.754], [2.096, 9.901, 15.449], [7.431, 9.452, 18.04], [4.522, 9.846, 15.206], [9.268, 5.884, 12.45], [3.334, 8.984, 15.545], [8.081, 0.386, 18.116]]}, "notes_on_the_results": {"note": "This is one small cell. Its step scatters from cell to cell by 0.6 to 1.2 V, depending on the layer, so only the mean of many is a prediction. A state's shares are as the DFT code divides it among the atoms, and another division would give other shares. In 26 of the 114 cells in the mean, cutting 3 bonds or fewer would part the two films. The other 88 have a mean shift of −0.44 ± 0.13 V."}, "run_times": ["melt and quench of 2 cells with the learned potential PET-MAD, 64 runs (170 atoms): 2,610 to 5,539 s each on 4 vCPUs (AMD EPYC, Intel Xeon).", "r²SCAN relaxation, 128 runs (170 atoms): 126 to 662 s each on 16 vCPUs (AMD EPYC, Intel Xeon).", "HSE06 single point, 3 runs (170 atoms): 481 to 887 s each on 16 vCPUs (AMD EPYC, Intel Xeon)."]}